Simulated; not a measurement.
{"formula": "Y2AuB2", "space_group": "Cmmm", "property": "electric field gradients and quadrupole couplings", "method": {"name": "r²SCAN", "program": "dft", "known_error": "These runs use the DFT code's usual PAW data, as the ground state did."}, "notes": ["The gradients are for atoms at rest. Vzz is the tensor's principal value of largest size. A coupling is the size of eQVzz/h, for the isotope's tabulated quadrupole moment Q (Stone, IAEA, INDC(NDS)-0833, 2021).", "Spin–orbit coupling is left out, which can move the gradients at and beside Au. In our tests it moved some heavy elements' by next to nothing, and Bi's in Bi₂Se₃ by over half.", "The gradients are those of the magnetic state, whose order, uneven filling of the orbitals or slight distortion can give a site a gradient or an asymmetry that the structure's symmetry forbids. Where it makes a site's atoms differ, the largest is given. An NQR line leaves out the hyperfine field of that order, which would split it."], "caution": "Some of these results are doubtful; see the notes after them.", "structure": {"cell": {"a": 3.206, "b": 14.534, "c": 3.616}, "sites": [["Y", "4i", 0, 0.1362, 0], ["Au", "2c", 0.5, 0, 0.5], ["B", "4j", 0, 0.2691, 0.5]], "relaxed_in": "r²SCAN", "starting_structure": "a calculated one from the Open Quantum Materials Database"}, "values": {"sites": {"Y": {"Vzz_1e21_V_per_m2": 6.03, "asymmetry": 0.13}, "Au": {"Vzz_1e21_V_per_m2": 4.2, "asymmetry": 0.64, "Vzz_axis": "along c", "isotope": "197Au", "quadrupole_coupling_size_MHz": 55.5, "highest_NQR_line_MHz": 29.6}, "B": {"Vzz_1e21_V_per_m2": -1.22, "asymmetry": 0.1, "isotope": "11B", "quadrupole_coupling_size_MHz": 1.2, "highest_NQR_line_MHz": 0.601}}}, "ground_state": {"method": "r²SCAN", "program": "dft", "energy_above_hull_meV_per_atom": 102, "magnetic_order": "ferromagnetic", "kind_of_order_is_decided_in_this_method": false}, "notes_on_the_results": {"notes": ["At Au, a coarser mesh of k-points changes the gradient by 7%.", "By Löwdin's projections in the DFT code, Au's d orbitals hold 9.63 electrons, and dxy + dx²−y² − (dxz + dyz)/2 − dz² is 0.00, with z along the axis of Vzz. These counts move charge from anions to cations, so they compare only between sites with like neighbours, and to about 0.03 electron. A positive imbalance makes Vzz more positive, but uneven p orbitals, which aren't counted, often outweigh it.", "The gradient at Au is less sure than the known error says. Those of linear gold(I) were 11 to 38% too small, and those of square-planar gold(III) up to 1.9 mm/s off, most of all where the measured one is near zero.", "At Y and B, a coarser mesh of k-points may change the gradient by up to a quarter, or by 0.04 × 10²¹ V/m² where it is small.", "The remaining notes are on the crystal's structure and ground state.", "The magnetic order is undecided, since the lowest states are too close to rank with confidence. DFT often gives a metal weak moments that the real one lacks, so this one's may not be real."]}, "run_times": {"this_property": ["r²SCAN single point with electric field gradients (5 atoms, 4,680 k-points, spin-polarised): 5.8 min on 4 vCPUs (Intel Xeon).", "r²SCAN single point with electric field gradients on a coarser k-mesh as a check (5 atoms, 2,400 k-points, spin-polarised): 2.9 min on 4 vCPUs (Intel Xeon).", "r²SCAN single point (5 atoms, 1,050 k-points, spin-polarised): 44 s on 4 vCPUs (AMD EPYC).", "Together these used 38 vCPU-minutes."]}}